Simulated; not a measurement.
{"formula": "NaBF4", "space_group": "Cmcm", "property": "spin–orbit splittings at the band edges", "method": {"name": "r²SCAN with spin–orbit coupling", "program": "dft", "known_error": "In our tests on 11 semiconductors with no atom heavier than tellurium, r²SCAN's split-off energies were typically 5% under the measured ones (in Carrier and Wei, arXiv:cond-mat/0403409), while its gaps are usually too narrow, and its spin splittings have had only one test against measurement (Sakano et al., arXiv:1205.3005)."}, "notes": ["The bands, and so the gap, were made self-consistent with spin–orbit coupling, with no atom moved.", "The crystal has an inversion, which with time reversal keeps every level twofold, so no band's spins are split.", "Coordinates of k are in the reciprocal axes of the conventional cell.", "The remaining notes are on the crystal's structure and ground state.", "The gap of a halide in r²SCAN is typically 25 to 35% too narrow, by our tests."], "structure": {"cell": {"a": 6.772, "b": 6.082, "c": 6.77}, "sites": [["Na", "4c", 0, 0.1481, 0.25], ["B", "4c", 0, 0.6515, 0.25], ["F", "8f", 0, 0.213, 0.5824], ["F", "8g", 0.1679, 0.5174, 0.25]], "relaxed_in": "r²SCAN", "starting_structure": "a measured one from the Crystallography Open Database"}, "values": {"r²SCAN_gap_without_the_coupling_eV": 9.11, "r²SCAN_gap_with_the_coupling_eV": 9.11, "valence_top_at": "zone-boundary point k = (1, 0, 0)", "conduction_bottom_at": "Γ", "valence_spin_splitting_meV": 0, "valence_spin_splitting_coefficient_α_eV_Å": 0, "conduction_spin_splitting_meV": 0, "conduction_spin_splitting_coefficient_α_eV_Å": 0}, "ground_state": {"method": "r²SCAN", "program": "dft", "energy_above_hull_meV_per_atom": 0, "magnetic_order": "none"}, "notes_on_the_results": {"notes": ["Without the coupling, neither edge is a threefold level that lies clear of the other bands, so no split-off energy is given."]}, "run_times": {"this_property": ["r²SCAN+SOC single point with band energies (12 atoms, 72 k-points, with a search for the band edges over many further k-points): 7 s on 16 vCPUs (AMD EPYC)."]}}